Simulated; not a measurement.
{"formula": "KInSiF6", "space_group": "P312", "property": "electric field gradients and quadrupole couplings", "method": {"name": "r²SCAN", "program": "dft", "known_error": "In our tests on 74 crystals, 83 quadrupole couplings of various elements lay typically 10% from the measured ones, and within 25% four times in five, though small ones can be far off."}, "notes": ["The gradients are for atoms at rest. Vzz is the tensor's principal value of largest size. A coupling is the size of eQVzz/h, for the isotope's tabulated quadrupole moment Q (Stone, IAEA, INDC(NDS)-0833, 2021).", "Spin–orbit coupling is left out, which can move the gradients at and beside In. In our tests it moved some heavy elements' by next to nothing, and Bi's in Bi₂Se₃ by over half.", "The remaining notes are on the crystal's structure and ground state.", "The gap of a halide in r²SCAN is typically 25 to 35% too narrow, by our tests."], "structure": {"cell": {"a": 6.036, "c": 4.988}, "sites": [["K", "1a", 0, 0, 0], ["In", "1d", "1/3", "2/3", 0.5], ["Si", "1e", "2/3", "1/3", 0], ["F", "6l", 0.4367, 0.1017, 0.8042]], "relaxed_in": "r²SCAN", "starting_structure": "a calculated one from the Alexandria database"}, "values": {"sites": {"K": {"Vzz_1e21_V_per_m2": 3.44, "asymmetry": 0.0, "isotope": "39K", "quadrupole_coupling_size_MHz": 5.02, "highest_NQR_line_MHz": 2.51}, "In": {"Vzz_1e21_V_per_m2": 0.35, "asymmetry": 0.0, "Vzz_axis": "along c", "isotope": "115In", "quadrupole_coupling_size_MHz": 6.61, "highest_NQR_line_MHz": 1.1}, "Si": {"Vzz_1e21_V_per_m2": 0.116, "asymmetry": 0.0}, "F": {"Vzz_1e21_V_per_m2": 12.1, "asymmetry": 0.13}}}, "ground_state": {"method": "r²SCAN", "program": "dft", "energy_above_hull_meV_per_atom": 72, "magnetic_order": "none"}, "notes_on_the_results": {"notes": ["By Löwdin's projections, In's p orbital along the axis of Vzz holds 0.14 electrons, and the two across it 0.14 each on average. These counts move charge from anions to cations, so they compare only between sites with like neighbours, and to about 0.03 electron. In our tests an imbalance of under 0.2 electron followed the gradient poorly."]}, "run_times": {"this_property": ["r²SCAN single point with electric field gradients (9 atoms, 288 k-points): 20 s on 4 vCPUs (Intel Xeon).", "r²SCAN single point (9 atoms, 288 k-points): 22 s on 4 vCPUs (Intel Xeon).", "Together these used 2.8 vCPU-minutes."]}}